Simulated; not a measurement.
{"guest": "Zr", "face": "CoAl(110)", "about": "Zr in place of Co, from the face inwards. That bears on whether it gathers at the face of a growing film of CoAl, or is buried in it. The face was cut from the crystal with a = 2.84 Å, with Al and Co outermost. It's the face that NiAl and RhAl have lowest in rev-vdW-DF2, and its surface energy is 5% above that of CoAl's own lowest, (210), at the middle of the film's range of chemical potentials. In r²SCAN+rVV10 a thinner clean slab has a lower magnetic state, which isn't used.", "method": "Plane-wave PAW DFT in VASP 6.6.1, with its usual datasets at 450 eV. rev-vdW-DF2 made the structures, from the proposals of the learned potential PET-MAD. RPBE, BEEF-vdW and r²SCAN+rVV10 are single points on those, with all lengths scaled to each one's own lattice. The face is an ideal one, in a small cell with no other defect, and energies are electronic unless they say otherwise. The slab is Al36Co36, 10.1 Å thick with its lowest 24 atoms held, in a cell of 0.68 nm² by 23.5 Å. Its k-mesh is 3×3 for structures and 4×4 shifted for energies, which are extrapolated from a Gaussian smearing of 0.2 eV, and have a dipole correction. The slab's runs have no spin, and each state was tested for a magnet from one start in rev-vdW-DF2. Against rev-vdW-DF2's, lengths are +1.3% in RPBE, +0.7% in BEEF-vdW, -0.7% in r²SCAN+rVV10. The guest is counted from solid Zr, and the atom that it replaces from ferromagnetic solid Co, which needn't be in equilibrium with this compound.", "search": "One Co atom was replaced in each of 3 of its planes. At each site, PET-MAD relaxed 32 starts up to 1.5 Å off the site, and DFT the lowest one or two that stayed within 2.4 Å of it and left the other atoms on theirs. Any structure in which whole planes of the film had slid was set aside, even if lower, since these values are for the unfaulted film. The guest may be lower between the atoms, on top of the face, or where a neighbour has filled the site, none of which is sought here, and nor is any barrier.", "known_errors": ["Our check against measurements, mostly quoted ones, had only lone atoms in pure metals, with no halogen and only two on a lattice site. It added the interstitials' zero-point energies. For the deepest H's energy against the enthalpy of solution in the bulk, in 14 cases (H), rev-vdW-DF2 was off by a mean 0.11 eV (24% of their mean size), and by 21% in the changes between them, which met our mark. The first figure is 42% in RPBE, 52% in BEEF-vdW and 23% in r²SCAN+rVV10. For the face's state against the deepest, beside the enthalpy of segregation, in 15 cases (C, S, Si and H), rev-vdW-DF2 was off by a mean 0.29 eV (23% of their mean size), and by 56% in the changes between them, which missed our mark. The first figure is 25% in RPBE, 25% in BEEF-vdW and 30% in r²SCAN+rVV10. Those on a lattice site were off by 0.70 eV (50%) and 0.75 eV (79%), against measurements that we had marked beforehand as weak.", "In random samples, the differences between a case's states and tops moved by a mean 0.01 eV (1% of their mean size) and at most 0.10 eV, in 174 cases, with two more k-points each way in rev-vdW-DF2. Lone atoms' formation energies then moved by a mean 0.01 eV (1% of their mean size) and at most 0.14 eV, in 171 cases. The Bader charges' grid wasn't tested.", "Our DFT code, a second code with its own datasets, differed on the energies between states and tops by a mean 0.02 eV (1% of their mean size) and at most 0.14 eV, in 122 cases, and in r²SCAN+rVV10 by a mean 0.02 eV (1% of their mean size) and at most 0.15 eV, in 122 cases. It didn't repeat the formation energies.", "On lattice sites, a larger slab moved those differences in rev-vdW-DF2 by a mean 0.11 eV (13% of their mean size) and at most 0.53 eV, in 18 cases, and the formation energies by a mean 0.09 eV (5% of their mean size) and at most 0.59 eV, in 20 cases.", "Between the atoms, a larger slab moved those differences in rev-vdW-DF2 by a mean 0.08 eV (4% of their mean size) and at most 0.37 eV, in 9 cases, and the formation energies by a mean 0.05 eV (4% of their mean size) and at most 0.20 eV, in 9 cases.", "With three times the starts, on the same potential, 1 of 119 states and 1 of 15 tops were new or over 0.05 eV lower."], "sites": [{"site_under_the_outermost_atoms_Å": 0.2, "the_guest_lies": "in the site", "formation_energy_eV": {"rev-vdW-DF2": 0.54, "RPBE": 0.46, "BEEF-vdW": 0.56, "r²SCAN+rVV10": 0.25, "range": "0.31 eV, 69% of their mean size", "signs": "agree"}, "energy_over_that_at_4.1_Å_eV": {"rev-vdW-DF2": -2.23, "RPBE": -2.11, "BEEF-vdW": -2.18, "r²SCAN+rVV10": -2.92, "range": "0.81 eV, 34% of their mean size", "signs": "agree"}, "in_rev-vdW-DF2": {"move_off_the_site_Å": 0.76, "height_over_the_clean_face's_outermost_atoms_Å": 0.56, "nearest_neighbours_Å": {"Al": [2.69, 2.69, 2.74, 2.74, 2.98, 2.98], "Co": [2.84, 2.84]}, "bader_charge_e": 0.79, "largest_move_of_a_film_atom_Å": 0.22, "it_and_its_neighbours_Å": "Zr 0.00 0.00 0.56; Al 1.47 2.17 -0.06; Al -1.47 -2.17 -0.06; Al -2.57 0.72 -0.05; Al 2.57 -0.72 -0.05; Co -0.94 2.58 -0.16; Co 0.94 -2.58 -0.16; Al -0.47 1.31 -2.08; Al 0.47 -1.31 -2.08"}}, {"site_under_the_outermost_atoms_Å": 2.1, "the_guest_lies": "in the site", "formation_energy_eV": {"rev-vdW-DF2": 1.16, "RPBE": 1.18, "BEEF-vdW": 1.27, "r²SCAN+rVV10": 1.34, "range": "0.18 eV, 15% of their mean size", "signs": "agree"}, "energy_over_that_at_4.1_Å_eV": {"rev-vdW-DF2": -1.6, "RPBE": -1.39, "BEEF-vdW": -1.47, "r²SCAN+rVV10": -1.83, "range": "0.44 eV, 28% of their mean size", "signs": "agree"}, "in_rev-vdW-DF2": {"move_off_the_site_Å": 0.5, "height_over_the_clean_face's_outermost_atoms_Å": -1.64, "nearest_neighbours_Å": {"Co": [2.44, 2.44, 2.83, 2.83], "Al": [2.66, 2.66, 2.68, 2.68, 2.76, 2.76, 2.87, 2.87]}, "bader_charge_e": 0.89, "largest_move_of_a_film_atom_Å": 0.64, "it_and_its_neighbours_Å": "Zr 0.00 0.00 -1.64; Co 1.82 0.66 -0.15; Co -1.82 -0.66 -0.15; Al -1.49 -2.14 -2.14; Al 1.49 2.14 -2.14; Al 2.53 -0.71 -2.13; Al -2.53 0.71 -2.13; Al 0.56 -1.52 0.61; Al -0.56 1.52 0.61; Co 0.94 -2.63 -2.11; Co -0.94 2.63 -2.11; Al 0.48 -1.35 -4.13; Al -0.48 1.35 -4.13"}}, {"site_under_the_outermost_atoms_Å": 4.1, "the_guest_lies": "in the site", "formation_energy_eV": {"rev-vdW-DF2": 2.77, "RPBE": 2.57, "BEEF-vdW": 2.74, "r²SCAN+rVV10": 3.17, "range": "0.60 eV, 21% of their mean size", "signs": "agree"}, "in_rev-vdW-DF2": {"move_off_the_site_Å": 0.17, "height_over_the_clean_face's_outermost_atoms_Å": -3.97, "nearest_neighbours_Å": {"Al": [2.63, 2.63, 2.65, 2.65, 2.67, 2.67, 2.71, 2.71], "Co": [2.67, 2.67, 2.79, 2.79, 2.89, 2.9]}, "bader_charge_e": 0.82, "largest_move_of_a_film_atom_Å": 0.35, "it_and_its_neighbours_Å": "Zr 0.00 0.00 -3.97; Al 1.49 2.16 -4.09; Al -1.49 -2.16 -4.09; Al 2.55 -0.73 -4.09; Al -2.55 0.73 -4.09; Al 0.52 -1.47 -1.80; Al -0.52 1.47 -1.80; Co 1.83 0.65 -2.14; Co -1.83 -0.65 -2.14; Al -0.50 1.40 -6.22; Al 0.50 -1.41 -6.22; Co -0.94 2.62 -4.07; Co 0.93 -2.63 -4.07; Co 1.86 0.66 -6.08; Co -1.86 -0.66 -6.08"}}], "run_times": ["rev-vdW-DF2 single points on a crystal at several volumes in VASP, 3 runs (2 atoms): 289 to 432 s each on 16 vCPUs (AMD EPYC, Intel Xeon).", "RPBE single points on a crystal at several volumes in VASP, 3 runs (2 atoms): 24 to 76 s each on 16 vCPUs (AMD EPYC, Intel Xeon).", "BEEF-vdW single points on a crystal at several volumes in VASP, 3 runs (2 atoms): 356 to 399 s each on 16 vCPUs (AMD EPYC, Intel Xeon).", "r²SCAN+rVV10 single points on a crystal at several volumes in VASP, 3 runs (2 atoms): 83 to 272 s each on 16 vCPUs (AMD EPYC).", "a search with the learned potential PET-MAD, 4 runs (72 atoms): 43 to 74 s each on 16 vCPUs (AMD EPYC).", "rev-vdW-DF2 relaxation of a slab in VASP, with the learned potential PET-MAD choosing the steps, 5 runs (72 atoms): 583 to 1,411 s each on 16 vCPUs (AMD EPYC, Intel Xeon).", "rev-vdW-DF2 single point on a slab in VASP, with Bader's charges by critic2, 4 runs (72 atoms): 681 to 965 s each on 16 vCPUs (AMD EPYC, Intel Xeon).", "RPBE, BEEF-vdW and r²SCAN+rVV10 single points on a slab in VASP, 4 runs (72 atoms): 2,744 to 3,522 s each on 16 vCPUs (AMD EPYC).", "rev-vdW-DF2 test for spin in VASP, 4 runs (72 atoms): 4,205 to 9,247 s each on 16 vCPUs (AMD EPYC, Intel Xeon)."]}